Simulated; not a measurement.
{"formula": "C11H18O3", "space_group": "P2_1", "property": "relaxed structure and formation energy", "method": {"name": "r²SCAN+rVV10", "program": "dft", "known_error": "On molecular and organic crystals with hydrogen in our tests, none with a Hubbard U, it put 14 formation energies 0.1 eV per atom below their measured enthalpies, and made volumes 5% too small, on average. Its competing phases and elements may have used any of our builds. Put on one zero, their energies agreed within 0.13 meV per atom in nine of ten, but about one magnetic run in fifty ended in another state."}, "notes": ["The hull is built from a list of measured and predicted phases of these elements, in the same method. Most of those were relaxed by a learned potential and then loosely by DFT, which in a few left the potential's cell as it was.", "The formation energy leaves out zero-point energy, which matters with so much hydrogen.", "The cohesive energy is relative to free atoms, and not to free molecules.", "An organic compound can lie far above the hull and still keep, since its bonds change only over high barriers.", "The groups are judged by their atoms' distances, and leave out bonds to metals.", "A label such as C1 counts that element's sites, in the structure's order.", "The formation energy is relative to graphite, H₂ molecules and O₂ molecules.", "Our list of phases has no other structure of this formula, so none was compared.", "In a crystal of molecules, the gap in r²SCAN+rVV10 was typically 35 to 45% narrower than by G₀W₀ in our tests."], "values": {"formation_energy_eV_per_atom": -0.285, "energy_above_hull_meV_per_atom": 136, "cohesive_energy_eV_per_atom": 4.52, "band_gap_eV": 4.71, "gap_is_direct": false, "least_direct_gap_eV": 4.76, "density_g_per_cm3": 1.24, "volume_Å3_per_atom": 8.29, "magnetic_order": "none", "covalent_groups_of_non_metals_per_formula_unit": {"C11H18O3": 1}, "dimensions_of_bonding": 0, "is_polar": true, "nearest_neighbours_Å": {"H–O": 0.98, "C–H": 1.08, "C–O": 1.22}, "neighbours": {"C1, C3 and C10": "3 H at 1.09 Å and 1 C at 1.52 to 1.53 Å", "C2 and C7": "1 H at 1.09 to 1.10 Å, 1 O at 1.41 to 1.46 Å and 2 C at 1.52 to 1.53 Å", "C4, C5 and C8": "1 H at 1.10 Å and 3 C at 1.50 to 1.55 Å", "C6": "2 O at 1.22 and 1.34 Å (121° apart) and 1 C at 1.50 Å", "C9": "2 H at 1.08 Å (117° apart) and 1 C at 1.33 Å", "C11": "1 H at 1.09 Å and 2 C at 1.33 and 1.50 Å (C–C–C 127°)", "H1, H2, H3, H4, H5, H6, H7, H9, H10, H11, H12, H13, H14, H15, H16, H17 and H18": "1 C at 1.08 to 1.10 Å", "H8": "1 O at 0.98 Å, facing 1 O at 1.78 Å (O–H···O 170°)", "O1": "1 H at 0.98 Å and 1 C at 1.41 Å", "O2": "2 C at 1.34 and 1.46 Å (111° apart)", "O3": "1 C at 1.22 Å"}, "lowest_mixture_of_other_formulas": [{"formula": "CH4", "space_group": "I-43m", "share_of_atoms": 0.469, "formation_energy_eV_per_atom": -0.258, "structure_is_from": "the Materials Project"}, {"formula": "H2O", "space_group": "R-3", "share_of_atoms": 0.281, "formation_energy_eV_per_atom": -1.067, "structure_is_from": "the Materials Project"}, {"formula": "C", "share_of_atoms": 0.25}], "energy_above_that_mixture_meV_per_atom": 136}, "structure": {"cell": {"a": 7.436, "b": 6.486, "c": 10.998, "beta": 90.55}, "sites": [["C", "2a", 0.0376, 0, 0.1509], ["C", "2a", 0.1844, 0.7323, 0.3686], ["C", "2a", 0.2094, 0.5757, 0.1609], ["C", "2a", 0.2322, 0.7574, 0.5839], ["C", "2a", 0.2334, 0.9668, 0.1885], ["C", "2a", 0.2507, 0.5398, 0.5393], ["C", "2a", 0.2502, 0.8823, 0.4665], ["C", "2a", 0.2701, 0.7509, 0.2445], ["C", "2a", 0.3246, 0.0639, 0.975], ["C", "2a", 0.3594, 0.8168, 0.6865], ["C", "2a", 0.3638, 1.0041, 0.0877], ["H", "2a", -0.0006, 0.901, 0.0746], ["H", "2a", 0.0158, 0.1595, 0.1224], ["H", "2a", 0.0537, 0.4683, 0.7743], ["H", "2a", 0.0375, 0.7396, 0.3621], ["H", "2a", 0.063, 0.5597, 0.1616], ["H", "2a", 0.0918, 0.7706, 0.613], ["H", "2a", 0.1878, 0.0921, 0.9446], ["H", "2a", 0.2084, 0.1708, 0.5096], ["H", "2a", 0.2668, 0.4286, 0.1896], ["H", "2a", 0.2502, 0.6042, 0.0672], ["H", "2a", 0.2657, 0.0792, 0.2602], ["H", "2a", 0.3355, 0.7256, 0.7681], ["H", "2a", 0.3393, 0.9789, 0.7095], ["H", "2a", 0.3929, 0.917, 0.4508], ["H", "2a", 0.416, 0.7401, 0.2595], ["H", "2a", 0.43, 0.0875, 0.9093], ["H", "2a", 0.4996, 0.7972, 0.6598], ["H", "2a", 0.5044, 0.978, 0.112], ["O", "2a", 0.146, 0.063, 0.4633], ["O", "2a", 0.2286, 0.5294, 0.4188], ["O", "2a", 0.283, 0.3849, 0.5983]], "relaxed_in": "r²SCAN+rVV10", "before_relaxation": {"source": "a measured one from the Crystallography Open Database", "space_group": "P2_1", "cell": {"a": 7.604, "b": 6.574, "c": 11.323, "beta": 91.21}, "sites": [["C", "2a", 0.0401, 0, 0.1558], ["C", "2a", 0.1827, 0.7401, 0.3699], ["C", "2a", 0.2046, 0.5777, 0.1698], ["C", "2a", 0.2319, 0.7656, 0.5786], ["C", "2a", 0.2316, 0.9654, 0.1919], ["C", "2a", 0.25, 0.5524, 0.5367], ["C", "2a", 0.2512, 0.8871, 0.4651], ["C", "2a", 0.2658, 0.7541, 0.2492], ["C", "2a", 0.3186, 0.046, 0.9846], ["C", "2a", 0.3561, 0.8233, 0.6806], ["C", "2a", 0.357, 0.9968, 0.0929], ["H", "2a", 0.0072, 0.9065, 0.0916], ["H", "2a", 0.0246, 0.1406, 0.1288], ["H", "2a", 0.0348, 0.4751, 0.7764], ["H", "2a", 0.0522, 0.7543, 0.361], ["H", "2a", 0.0758, 0.5746, 0.1657], ["H", "2a", 0.1086, 0.7839, 0.6059], ["H", "2a", 0.1994, 0.0662, 0.9607], ["H", "2a", 0.2076, 0.1635, 0.4904], ["H", "2a", 0.2487, 0.449, 0.2025], ["H", "2a", 0.2503, 0.5967, 0.0902], ["H", "2a", 0.2615, 0.0695, 0.2535], ["H", "2a", 0.3352, 0.7337, 0.7481], ["H", "2a", 0.3347, 0.9648, 0.7035], ["H", "2a", 0.3778, 0.9194, 0.4522], ["H", "2a", 0.3959, 0.7399, 0.2615], ["H", "2a", 0.4096, 0.0619, 0.9292], ["H", "2a", 0.4781, 0.8084, 0.6558], ["H", "2a", 0.4783, 0.9786, 0.1118], ["O", "2a", 0.1493, 0.067, 0.4607], ["O", "2a", 0.2255, 0.5402, 0.4188], ["O", "2a", 0.2839, 0.3987, 0.5938]]}}, "measured": ["Measured at 173 K: a = 7.604 Å, b = 6.574 Å, c = 11.323 Å and β = 91.21° (Gille et al., Acta Crystallographica E, 2009; COD 2220499). The relaxed volume is 6.3% smaller. In the measured cell, the relaxed fractional coordinates put every atom but H within 0.19 Å of its measured place, and every H within 0.34 Å. A measured place of H is often rough, above all where it was found with X-rays, which hardly see H and put it too near the atom that it is bonded to."], "notes_on_the_results": {"notes": ["DFT reaches this structure both by itself and after a learned potential has taken the relaxation's first steps. No distortion of lower symmetry was looked for, except any that an order of spins or orbitals brings, so the crystal may be unstable against one.", "Its volume ends 6% smaller than in the measured structure from which it began. The calculation leaves out thermal and zero-point expansion.", "The strongest bonds, judged by their lengths, form separate C₁₁H₁₈O₃ groups, and the shortest contact between those is H–O at 1.78 Å. Between atoms other than H it is O–O at 2.75 Å.", "No moments survive from a start with parallel spins.", "The band gap is indirect, from Γ to the zone-boundary point k = (0.5, 0, −0.5). The least direct gap lies at the zone-boundary point k = (0.5, 0, 0). Here k is in the reciprocal axes of the conventional cell."]}, "run_times": {"relaxation_and_ground_state": ["The learned potential PET-MAD, first guess at the structure, which DFT may not use (64 atoms): 25 s on 4 vCPUs (Intel Xeon).", "r²SCAN+rVV10 single point, 2 runs (64 atoms, 18 k-points, spin-polarised): 11 to 14 s each on 16 vCPUs (AMD EPYC).", "r²SCAN+rVV10 relaxation, 4 runs (64 atoms): from 17 s (12 k-points, 11 steps) to 36 s (18 k-points, 14 steps) on 16 vCPUs, summing to 94 s.", "r²SCAN+rVV10 single point with band energies, 2 runs (64 atoms, 18 k-points): 20 s (bands at 34 k-points) and 42 s (bands at 51 k-points) on 16 vCPUs.", "Together these used 50 vCPU-minutes."]}}